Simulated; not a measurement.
{"step": "cyclo[C(CH2CH3)CH2CHCHCHCH]* → PhEt* + H*", "abbreviations": {"PhEt": "ethylbenzene, C8H10"}, "face": "Mo(110)", "about": "Part of a network of reactions for the thermal atomic layer deposition of Mo on itself. The slab was cut from the crystal at rev-vdW-DF2's lattice (a = 3.149 Å), and is 6.7 Å thick, with its lowest 50% of atoms held. In rev-vdW-DF2's tests of this slab with Cl, CO and an adatom, a finer k-mesh than the energies' moved an energy of adsorption by up to 0.03 eV (1.5%), a wider cell (where the site was the same) by 0.02 eV (0.8%), and more held layers by 0.02 eV (0.9%), where the percentages are of those energies' mean size. ", "method": "Plane-wave PAW DFT in our DFT code. rev-vdW-DF2 made the structures and vibrations, from starts that learned potentials proposed, and r²SCAN+rVV10, optB88-vdW and RPBE are single points on those structures. optB88-vdW is close kin to rev-vdW-DF2, so their agreement shows little, and RPBE has no dispersion, so it binds large fragments too weakly. A star marks what is adsorbed. Each fragment is alone in its cell on a clean face, where a film that grows is crowded and rough. Energies are electronic, with no zero-point energy unless they say so. The slab is Mo64, with its lowest 32 atoms held, in a cell of 1.12 nm² by 25 Å, with a dipole correction. Its k-mesh is 2×2 shifted for structures and 3×3 for energies, which are extrapolated from a Gaussian smearing of 0.2 eV. Each energy had a search for lower electronic states. rev-vdW-DF2's also tested for a magnet, and the other methods have spin only where it found one. Wavenumbers are with the slab held still, so by the reduced mass the stretch of a bond to one of its atoms is too low, by up to about half where that atom is much the lighter. Reactants and products are each at their lowest found, and apart, from runs that aren't among those timed here. Atoms count as bonded within 1.22 times the sum of their covalent radii plus 0.1 Å, and hollows of different stacking aren't told apart.", "search": "The learned potential PET-MAD began 18 scans and 40 guesses with the bonds half made, and refined the lowest, which it also tried at 24 other places. DFT tried 3 of the lowest paths, and a lower one may exist. Moves between sites and conformers are taken to be faster than the step. One calculator jumped between all these structures, which is the likely cause of any warning on its trajectory's energy.", "known_errors": ["Against 15 barriers of small molecules on Ru, Rh, Ir and NiAl, derived from measurements (three are those of functionals that match molecular beams, one of them RPBE), the mean absolute error was 0.41 eV (46% of the mean size) in rev-vdW-DF2, 0.50 (55%) in r²SCAN+rVV10, 0.35 (39%) in optB88-vdW and 0.16 (18%) in RPBE. On average rev-vdW-DF2 put the 7 from the gas 0.56 eV (77%) too low, the 5 splittings on the surface 0.29 eV (31%) too low and the 3 recombinations 0.28 eV (22%) too high. In rev-vdW-DF2, 29 differences between them of over 0.2 eV (0.87 on average) were 58% off, and 86% had the right sign. So rev-vdW-DF2 missed our pass mark (0.2 eV and 25%, with differences under 50% off and 85% right in sign). RPBE met it. Trends between faces are barely tested. No measured case had a halogen, a precursor or a large ligand, or was on Mo or a silicide.", "A random 162 steps were searched again on PET-MAD alone, about three times as hard and from another seed. In rev-vdW-DF2 its top was over 0.1 eV lower (about 14% of a typical barrier) in 24, and that much higher in 11. Only 10 of the lower ones were converged saddles that lead to the products, and those were at most 0.5 eV lower.", "As a test of the program alone, VASP made r²SCAN+rVV10 single points on the same structures for 1099 steps of smaller fragments without spin. Its barriers differed from our DFT code's by a mean 0.004 eV (0.6% of their mean size), and by at most 0.03."], "outcome": "The top is a saddle that was converged on DFT's forces, with a negative curvature along its mode. DFT relaxations from its two sides gave the structures before and after it. Those could stop at 0.05 eV/Å, so either may be a shelf and no true minimum.", "top_above_the_reactants_eV": {"rev-vdW-DF2": 0.07, "r²SCAN+rVV10": 0.07, "optB88-vdW": 0.1, "RPBE": 0.09, "range": "0.03 eV, of values near zero (0.03 eV without RPBE)"}, "reaction_energy_eV": {"rev-vdW-DF2": -0.95, "r²SCAN+rVV10": -1.0, "optB88-vdW": -0.99, "RPBE": -1.03, "range": "0.08 eV, 8% of their mean size (0.05 eV without RPBE)", "signs": "agree"}, "rates": {"about": "By transition-state theory, at kT/h over the highest in free energy of the top and the two sides, with no tunnelling, diffusion or count of equivalent paths. Where two fragments meet, a constant is per site, and is to be multiplied by both coverages. The adsorbate's atoms vibrate harmonically on a rigid slab, with imaginary modes and those under 50 cm⁻¹ raised to that, which understates the entropy of what is loosely bound.", "°C": [200, 300, 400], "forward": {"rev-vdW-DF2_zero_point_change_to_the_top_eV": -0.1, "rev-vdW-DF2_prefactor_over_the_top_at_300_°C_per_s": "8.1e+12", "log10_rate_constant_per_s": {"rev-vdW-DF2": [13.0, 13.1, 13.1], "r²SCAN+rVV10": [13.0, 13.1, 13.1], "optB88-vdW": [12.8, 12.9, 13.0], "RPBE": [13.0, 13.1, 13.1], "range": [0.2, 0.2, 0.1], "range_without_RPBE": [0.2, 0.2, 0.1]}}, "backward": {"rev-vdW-DF2_zero_point_change_to_the_top_eV": -0.02, "rev-vdW-DF2_prefactor_over_the_top_at_300_°C_per_s": "4.9e+12", "log10_rate_constant_per_s": {"rev-vdW-DF2": [1.8, 3.8, 5.2], "r²SCAN+rVV10": [1.3, 3.4, 4.8], "optB88-vdW": [1.2, 3.2, 4.7], "RPBE": [0.9, 3.0, 4.5], "range": [0.9, 0.8, 0.7], "range_without_RPBE": [0.6, 0.6, 0.5]}}}, "in_rev-vdW-DF2": {"apart": {"cyclo[C(CH2CH3)CH2CHCHCHCH]*": "H to 1 Mo (×2); C to 1 Mo (×4); C to 2 Mo (×2)", "PhEt*": "C to 1 Mo (×3); C to 3 Mo; C to 2 Mo (×2)", "H*": "H to 3 Mo"}, "along_the_path": {"before": {"eV_against_the_top_on_the_structures_mesh": -0.07, "parting_C17–H19_Å": 1.19, "bonded": "H to 1 Mo (×2); C to 1 Mo (×4); C to 2 Mo (×2)"}, "top": {"eV_against_the_top_on_the_structures_mesh": 0.0, "parting_C17–H19_Å": 1.43, "bonded": "H to 1 Mo (×2); C to 1 Mo (×4); C to 3 Mo; C to 2 Mo"}, "after": {"eV_against_the_top_on_the_structures_mesh": -0.83, "parting_C17–H19_Å": 2.5, "bonded": "H to 1 Mo; C to 1 Mo (×4); C to 3 Mo; C to 2 Mo; H to 3 Mo"}}, "at_the_top": {"bonds_to_the_slab_Å": {"H6–Mo(s)": [2.1], "C8–Mo(s)": [2.52], "C9–Mo(s)": [2.23], "C11–Mo(s)": [2.49, 2.63, 2.68], "C13–Mo(s)": [2.2], "C15–Mo(s)": [2.45, 2.53], "C17–Mo(s)": [2.27], "H19–Mo(s)": [1.82]}, "own_bonds_Å": {"C1–C5": 1.53, "C5–H6": 1.14, "C5–C8": 1.51, "C8–C9": 1.44, "C9–C11": 1.45, "C11–C13": 1.46, "C13–C15": 1.45, "C8–C17": 1.49, "C15–C17": 1.49}, "bader_charge_e": -1.07, "bader_charges_e": {"C1": 0.03, "C5": 0.02, "C8": -0.16, "C9": -0.18, "C11": -0.24, "C13": -0.18, "C15": -0.23, "C17": -0.12}, "work_function_eV": {"clean": 4.84, "with_it": 3.78}, "d_band_centre_of_the_bonded_atoms_when_clean_eV": -0.21, "largest_move_of_a_slab_atom_Å": 0.11, "wavenumbers_cm-1": "852i 52 73 126 129 163 187 224 246 286 326 418 467 511 537 543 609 623 656 692 715 774 817 868 895 930 951 970 1015 1033 1059 1090 1097 1132 1208 1246 1259 1291 1326 1334 1341 1351 1387 1413 1439 1453 1736 2425 2820 2940 2948 2969 2976 3009 3017 3060 3063", "structure_Å": "C1 0.00 0.00 4.09; H2 0.37 -1.03 4.00; H3 0.84 0.62 4.42; H4 -0.78 0.03 4.87; C5 -0.55 0.53 2.76; H6 0.34 0.36 2.05; H7 -0.71 1.62 2.82; C8 -1.82 -0.13 2.27; C9 -3.02 0.66 2.30; H10 -3.00 1.65 2.74; C11 -4.30 0.02 2.04; H12 -5.19 0.63 2.30; C13 -4.45 -1.42 2.24; H14 -5.32 -1.81 2.77; C15 -3.25 -2.23 2.13; H16 -3.33 -3.26 2.50; C17 -1.91 -1.61 2.37; H18 -1.40 -2.04 3.25; H19 -0.86 -2.22 1.63; Mo(s) 0.02 0.79 0.03; Mo(s) -2.71 0.78 0.10; Mo(s) -4.51 -1.80 0.08; Mo(s) -5.49 0.83 0.02; Mo(s) -1.79 -1.81 0.11"}}, "run_times": ["a search for a fragment's poses with the learned potential PET-MAD (83 atoms): 208 s on 16 vCPUs (AMD EPYC).", "a search for a step's saddles with the learned potential PET-MAD (83 atoms): 347 s on 16 vCPUs (AMD EPYC).", "rev-vdW-DF2 search for a saddle and its ends in our DFT code, with the learned potential PET-MAD choosing the steps (83 atoms): 663 s on 16 vCPUs (AMD EPYC).", "rev-vdW-DF2 relaxation of a slab in our DFT code (64 atoms): 29 s on 16 vCPUs (AMD EPYC).", "rev-vdW-DF2 single point on a slab in our DFT code, with a search for lower electronic states, 3 runs (64 to 83 atoms): 20 to 281 s each on 16 vCPUs (AMD EPYC).", "r²SCAN+rVV10 single point on a slab in our DFT code, with a search for lower electronic states, 2 runs (64 to 83 atoms): 137 to 166 s each on 16 vCPUs (AMD EPYC).", "optB88-vdW single point on a slab in our DFT code, with a search for lower electronic states, 2 runs (64 to 83 atoms): 41 to 50 s each on 16 vCPUs (AMD EPYC).", "RPBE single point on a slab in our DFT code, with a search for lower electronic states, 2 runs (64 to 83 atoms): 43 to 45 s each on 16 vCPUs (AMD EPYC).", "rev-vdW-DF2 force constants of an adsorbate by finite differences in our DFT code, 4 runs (83 atoms): 411 to 461 s each on 16 vCPUs (AMD EPYC)."]}